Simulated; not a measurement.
{"material": "amorphous In₄₅Ga₂₈Ge₂₇ oxide", "family": "amorphous oxide semiconductors", "design": {"base": "In", "second": "Ge", "second_percent": 27, "third": "Ga", "third_percent": 28, "fourth": null, "fourth_percent": 0}, "nominal_atomic_percent": {"Ga": 10.63, "Ge": 10.25, "In": 17.08, "O": 62.05}, "method": "One cell of this glass, which learned potentials quenched from the melt and DFT then relaxed. One cell's values scatter about the glass's. Springs kept the hot anions from pairing. So fast a quench leaves more disorder than a real glass has, and the composition may really crystallise or unmix. VASP then calculated the cells in r²SCAN+rVV10 at one k-point, without spin. A cell counts as relaxed if no force is over 0.15 eV/Å. A learned potential proposes how the ions follow a strain or a field, and directions in which it slides are pinned. That can leave one cell's modulus a fifth too high. The moduli are Voigt's averages, an upper bound. Neighbours are counted within 1.32 times the cation's usual distance to its three nearest anions, and their means are over the cations. The mean bond length averages each kind of bond's median. The formation energy is from the elements' crystals and molecules, whose runs had their own cutoff and k-meshes, with no correction. The electrons' responses are plain r²SCAN's. The spectrum is of independent electrons on a finer mesh, with the empty bands raised by HSE06's shift. Tauc's line is fitted where α is 30,000 to 200,000 per cm, and no gap is given where it ends well below the cells' lowest transitions. The index is at 633 nm, from ε∞ in a finite field, with that spectrum's dispersion.", "check_against_measurements": {"summary": "Against measurements on dense films and bulk glasses of oxides and oxynitrides, this method's mean error, and its root-mean-square error in a change, were: density 1% low and 5% (45 cases); Young's modulus 18% low and 21% (29 cases); index 1% high and 3% (34 cases); dielectric constant κ 3% low and 37% (76 cases); Tauc gap 13% low and 23% (31 cases, and 1 with no value). Over amorphous materials of all sorts, they were 1% high and 2% for 50 bond lengths, and 1% high and 13% for 53 coordination numbers. No formation energy or thermal conductivity was compared.", "properties": {"density": {"bar": "met", "least_change_taken_as_resolved": "12%"}, "Young's modulus": {"bar": "missed, with an error in a change of 21% (23% among films), against a bar of 11% and 64% for predicting no change", "least_change_taken_as_resolved": "26%"}, "refractive index": {"bar": "missed, with an error in a change of 4.1% among films, against a bar of 3.5% and 19% for predicting no change", "least_change_taken_as_resolved": "7%"}, "dielectric constant κ": {"bar": "missed, with an error in a change of 37% (45% among films), against a bar of 15% and 90% for predicting no change", "least_change_taken_as_resolved": "57%"}, "mean bond length": {"bar": "missed, with an error in a change of 2.7% among films, against a bar of 2% and 22% for predicting no change", "least_change_taken_as_resolved": "4%"}, "mean coordination number": {"bar": "missed, with an error in a change of 13% (15% among films), against a bar of 10% and 69% for predicting no change", "least_change_taken_as_resolved": "17%"}}}, "atoms_in_the_cell": {"Ga": 11, "Ge": 10, "In": 17, "O": 62}, "density_g_per_cm3": 6.068, "youngs_modulus_gpa": 119.347, "mean_coordination": 5.263, "mean_bond_length_angstrom": 2.021, "formation_energy_ev_per_atom": -1.848, "bulk_modulus_gpa": 107.676, "shear_modulus_gpa": 45.37, "failures": [], "structure_from_the_learned_potential": {"cubic_cell_side_angstrom": 10.683, "positions_angstrom": {"Ga": [[6.243, 9.804, 9.713], [4.124, 6.325, 2.731], [0.785, 10.448, 4.104], [4.705, 7.001, 8.009], [4.882, 3.274, 1.953], [1.902, 4.361, 3.878], [4.212, 3.96, 7.376], [0.295, 2.238, 6.456], [6.414, 1.88, 8.591], [5.861, 4.521, 9.991], [3.986, 0.77, 10.578]], "Ge": [[1.723, 7.164, 4.667], [8.203, 2.913, 0.565], [2.139, 1.673, 2.476], [5.72, 8.687, 1.782], [2.446, 8.891, 9.514], [8.601, 0.291, 5.46], [0.002, 7.018, 9.922], [7.117, 3.492, 6.013], [9.342, 0.425, 8.728], [6.969, 8.446, 6.691]], "In": [[4.203, 9.239, 4.855], [2.299, 4.565, 0.329], [9.462, 9.987, 1.079], [7.159, 5.331, 2.604], [2.142, 8.827, 1.861], [6.616, 0.761, 2.379], [1.469, 5.422, 7.404], [4.334, 2.109, 5.03], [9.319, 5.504, 5.425], [7.645, 6.948, 9.849], [9.35, 2.533, 3.426], [2.869, 0.765, 7.447], [8.086, 8.35, 3.865], [10.407, 5.695, 2.274], [0.333, 8.869, 6.802], [0.837, 2.111, 10.005], [9.324, 4.042, 8.564]], "O": [[0.045, 4.335, 3.852], [0.478, 1.473, 3.334], [0.002, 4.086, 6.72], [2.771, 2.778, 3.756], [5.112, 3.245, 8.765], [0.938, 7.27, 8.366], [7.163, 9.868, 5.644], [2.568, 5.232, 2.37], [10.426, 0.121, 10.065], [9.786, 9.724, 4.832], [1.75, 9.762, 8.15], [5.542, 10.471, 0.759], [2.539, 10.678, 3.164], [8.619, 1.343, 1.396], [6.313, 7.32, 2.875], [1.807, 8.925, 5.222], [7.692, 0.512, 9.332], [5.183, 4.845, 2.997], [9.779, 3.211, 10.417], [7.131, 8.632, 8.41], [6.374, 8.287, 0.131], [9.356, 10.122, 7.283], [5.268, 7.983, 6.462], [5.138, 0.485, 8.994], [5.504, 2.195, 3.409], [3.012, 2.785, 6.635], [1.353, 2.783, 1.26], [1.46, 7.969, 10.656], [5.394, 9.749, 3.235], [10.195, 1.914, 8.187], [6.02, 5.997, 8.781], [0.219, 6.943, 5.816], [9.406, 8.079, 10.605], [7.981, 0.969, 3.942], [4.237, 0.257, 5.973], [8.048, 4.635, 6.983], [7.89, 3.991, 4.493], [7.475, 3.248, 9.513], [7.741, 9.451, 2.146], [1.226, 0.745, 5.999], [0.296, 9.645, 2.372], [5.388, 3.863, 5.901], [8.029, 7.376, 5.796], [9.383, 6.096, 8.971], [9.408, 1.893, 5.611], [6.442, 2.673, 1.05], [3.532, 5.629, 7.688], [2.818, 10.024, 0.162], [1.027, 7.23, 3.061], [1.462, 4.136, 9.14], [7.119, 5.369, 0.465], [0.416, 5.703, 0.396], [8.745, 3.98, 1.981], [4.011, 8.329, 9.026], [4.36, 4.444, 0.445], [2.219, 5.499, 5.28], [7.044, 1.904, 6.814], [8.856, 6.422, 3.43], [3.503, 7.404, 4.162], [2.71, 1.542, 9.368], [3.703, 1.821, 1.424], [4.048, 7.834, 1.593]]}}, "structure_relaxed_by_dft": {"cubic_cell_side_angstrom": 10.668, "positions_angstrom": {"Ga": [[6.217, 9.777, 9.684], [4.133, 6.321, 2.729], [0.786, 10.448, 4.119], [4.705, 6.998, 8.01], [4.875, 3.273, 1.959], [1.903, 4.357, 3.888], [4.171, 3.95, 7.383], [0.321, 2.247, 6.435], [6.403, 1.866, 8.571], [5.859, 4.498, 9.987], [3.988, 0.771, 10.563]], "Ge": [[1.722, 7.157, 4.666], [8.199, 2.917, 0.558], [2.139, 1.669, 2.47], [5.718, 8.671, 1.777], [2.431, 8.89, 9.508], [8.576, 0.3, 5.474], [0.001, 7.012, 9.912], [7.097, 3.485, 5.996], [9.329, 0.434, 8.718], [6.964, 8.414, 6.677]], "In": [[4.197, 9.234, 4.837], [2.296, 4.576, 0.328], [9.443, 9.981, 1.082], [7.157, 5.325, 2.611], [2.136, 8.813, 1.872], [6.602, 0.759, 2.373], [1.461, 5.427, 7.398], [4.325, 2.106, 5.023], [9.31, 5.494, 5.411], [7.636, 6.935, 9.844], [9.333, 2.525, 3.425], [2.879, 0.746, 7.442], [8.1, 8.353, 3.858], [10.397, 5.68, 2.268], [0.32, 8.857, 6.789], [0.847, 2.116, 9.985], [9.314, 4.039, 8.541]], "O": [[0.04, 4.336, 3.868], [0.484, 1.492, 3.336], [10.668, 4.094, 6.707], [2.784, 2.778, 3.744], [5.089, 3.221, 8.76], [0.932, 7.278, 8.349], [7.147, 9.839, 5.629], [2.565, 5.228, 2.371], [10.415, 0.112, 10.052], [9.767, 9.708, 4.837], [1.727, 9.759, 8.141], [5.539, 10.472, 0.732], [2.546, 10.662, 3.176], [8.603, 1.34, 1.389], [6.298, 7.305, 2.888], [1.813, 8.913, 5.232], [7.675, 0.509, 9.321], [5.185, 4.834, 3.008], [9.771, 3.203, 10.391], [7.132, 8.611, 8.398], [6.351, 8.259, 0.126], [9.326, 10.117, 7.268], [5.258, 7.964, 6.448], [5.115, 0.471, 8.939], [5.512, 2.189, 3.414], [2.967, 2.774, 6.624], [1.362, 2.785, 1.253], [1.465, 7.941, 10.652], [5.377, 9.749, 3.217], [10.189, 1.914, 8.168], [6.021, 5.98, 8.776], [0.21, 6.936, 5.801], [9.389, 8.066, 10.613], [7.975, 0.952, 3.934], [4.244, 0.257, 5.968], [8.03, 4.628, 6.965], [7.865, 3.984, 4.471], [7.468, 3.24, 9.482], [7.723, 9.429, 2.133], [1.226, 0.725, 5.979], [0.293, 9.649, 2.375], [5.362, 3.849, 5.909], [8.032, 7.348, 5.786], [9.372, 6.086, 8.96], [9.403, 1.9, 5.601], [6.429, 2.681, 1.029], [3.516, 5.633, 7.699], [2.795, 10.023, 0.177], [1.021, 7.224, 3.056], [1.478, 4.13, 9.117], [7.126, 5.354, 0.475], [0.415, 5.684, 0.39], [8.751, 3.978, 1.978], [4.01, 8.349, 9.012], [4.353, 4.453, 0.453], [2.228, 5.494, 5.295], [7.05, 1.88, 6.786], [8.853, 6.426, 3.417], [3.501, 7.395, 4.156], [2.71, 1.539, 9.351], [3.706, 1.819, 1.429], [4.043, 7.826, 1.582]]}}, "run_times": ["melt and quench on the learned potential PET-MAD-S 1.6 (with VASP's single points, to correct its pressure), 6 runs (100 to 103 atoms): 2,667 to 5,198 s each on 16 vCPUs (AMD EPYC, Intel Xeon).", "r²SCAN+rVV10 relaxation in VASP, 6 runs (100 to 103 atoms): 928 to 9,977 s each on 16 vCPUs (AMD EPYC).", "r²SCAN response to a field in VASP, 4 runs (100 to 103 atoms): 2,188 to 3,995 s each on 16 vCPUs (AMD EPYC, Intel Xeon).", "r²SCAN+rVV10 force constants in VASP, 4 runs (100 to 103 atoms): 1,506 to 2,452 s each on 16 vCPUs (AMD EPYC, Intel Xeon).", "r²SCAN+rVV10 elastic constants in VASP, 6 runs (100 to 103 atoms): 2,575 to 3,350 s each on 16 vCPUs (AMD EPYC, Intel Xeon).", "HSE06 levels in VASP, 4 runs (100 to 103 atoms): 268 to 389 s each on 16 vCPUs (AMD EPYC, Intel Xeon).", "r²SCAN optical spectrum in VASP, 4 runs (100 to 103 atoms): 1,466 to 2,544 s each on 16 vCPUs (AMD EPYC, Intel Xeon)."]}